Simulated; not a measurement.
{"formula": "Zn2GaTaN4", "space_group": "Pmn2_1", "property": "phonon spectrum", "method": {"name": "harmonic phonons by finite displacements in r²SCAN", "program": "The DFT code for the forces and phonopy 4.13 for the interpolation, with our own scripts for the force constants and sums", "known_error": "In our tests of r²SCAN on insulators without moments, the highest optical frequency at Γ, without any longitudinal shift, was typically 1.3% from the measured one (91 crystals) and the entropy at 298 K 1.2% (62), with nine in ten within about 6 and 4%, but one soft polar mode was 30% too low."}, "notes": ["The force constants are from frozen waves at 8 distinct wavevectors, on a superlattice that is at least 10 Å across.", "The LO–TO splitting is from Born charges and ε∞ found by perturbation theory with r²SCAN.", "The optical frequencies at Γ are without the shift of the longitudinal modes.", "The sums over the modes are given whether or not the crystal survives to each temperature, and leave out anharmonicity and thermal expansion.", "An instability between the calculated wavevectors could be missed, as could a weak one to a uniform strain.", "The Debye temperature is that of a Debye spectrum with the same mean frequency, and can lie far from the usual one, which rests on the sound waves.", "The dispersion's lines are in the reciprocal axes of the conventional cell, and run from Γ up to the wave that doubles the primitive cell. A point with * is interpolated, which is least sure for the lowest branches, and can make a real mode imaginary. At ζ = 0 the longitudinal modes have their shift for that direction.", "Wavevectors q are in the reciprocal axes of the conventional cell.", "The values leave out spin–orbit coupling.", "The remaining notes are on the crystal's structure and ground state.", "The gap in r²SCAN is typically 20 to 30% too narrow, by our tests."], "values": {"has_imaginary_modes": false, "highest_frequency_cm-1": 832, "optical_frequencies_at_gamma_cm-1": [105, 112, 118, 128, 140, 143, 151, 153, 155, 177, 177, 180, 189, 190, 201, 232, 235, 236, 251, 258, 260, 418, 429, 443, 458, 467, 489, 495, 516, 516, 520, 542, 556, 557, 560, 582, 596, 642, 665, 674, 688, 690, 739, 816, 821], "highest_longitudinal_frequency_at_gamma_cm-1": 825, "frequencies_at_zone_boundary_cm-1": {"q = (0, 1/2, 0)": [68, 73, 90, 101, 101, 117, 136, 137, 138, 139, 144, 160, 167, 177, 179, 183, 186, 197, 228, 235, 240, 252, 253, 264, 419, 432, 438, 449, 467, 495, 506, 514, 520, 526, 558, 558, 560, 565, 583, 604, 647, 661, 683, 693, 698, 778, 824, 825], "q = (1/2, 0, 0)": [75, 75, 79, 79, 136, 136, 142, 142, 153, 153, 156, 156, 170, 170, 177, 177, 196, 196, 232, 232, 238, 238, 249, 249, 447, 447, 465, 465, 488, 488, 498, 498, 507, 507, 548, 548, 571, 571, 586, 586, 665, 665, 684, 684, 770, 770, 815, 815], "q = (0, 0, 1/2)": [83, 83, 84, 84, 111, 111, 129, 129, 139, 139, 139, 139, 172, 172, 172, 172, 182, 182, 242, 242, 258, 258, 263, 263, 418, 418, 454, 454, 463, 463, 516, 516, 532, 532, 535, 535, 556, 556, 603, 603, 652, 652, 695, 695, 750, 750, 831, 831], "q = (1/2, 1/2, 0)": [100, 100, 103, 103, 116, 116, 125, 125, 156, 156, 162, 162, 178, 178, 189, 189, 193, 193, 215, 215, 239, 239, 247, 247, 436, 436, 459, 459, 477, 477, 502, 502, 523, 523, 553, 553, 569, 569, 578, 578, 666, 666, 690, 690, 748, 748, 823, 823], "q = (1/2, 0, 1/2)": [102, 102, 110, 110, 124, 124, 127, 127, 133, 133, 135, 135, 176, 176, 181, 181, 191, 191, 230, 230, 247, 247, 256, 256, 436, 436, 449, 449, 483, 483, 496, 496, 511, 511, 550, 550, 566, 566, 601, 601, 660, 660, 694, 694, 757, 757, 828, 828], "q = (0, 1/2, 1/2)": [107, 107, 109, 109, 124, 124, 129, 129, 136, 136, 140, 140, 146, 146, 147, 147, 209, 209, 219, 219, 257, 257, 273, 273, 424, 424, 454, 454, 468, 468, 502, 502, 513, 513, 553, 553, 577, 577, 578, 578, 651, 651, 717, 717, 735, 735, 831, 831], "q = (1/2, 1/2, 1/2)": [108, 108, 122, 122, 131, 131, 136, 136, 139, 139, 142, 142, 147, 147, 155, 155, 219, 219, 228, 228, 234, 234, 263, 263, 441, 441, 448, 448, 473, 473, 505, 505, 514, 514, 545, 545, 559, 559, 579, 579, 680, 680, 703, 703, 742, 742, 829, 829]}, "dispersion_cm-1": {"(ζ, 0, 0)": {"ζ = 0": [0, 0, 0, 105, 112, 118, 128, 140, 143, 151, 155, 155, 177, 177, 179, 189, 190, 201, 232, 235, 236, 251, 260, 262, 417, 443, 458, 465, 467, 490, 495, 516, 517, 521, 542, 556, 557, 560, 582, 596, 665, 674, 688, 690, 739, 779, 816, 821], "ζ = 1/4*": [38, 39, 77, 108, 110, 128, 129, 134, 146, 159, 163, 164, 165, 172, 178, 183, 187, 204, 231, 234, 235, 247, 254, 256, 433, 444, 457, 472, 475, 487, 491, 506, 516, 518, 543, 551, 562, 570, 581, 594, 662, 673, 684, 687, 751, 778, 816, 818], "ζ = 1/2": [75, 75, 79, 79, 136, 136, 142, 142, 153, 153, 156, 156, 170, 170, 177, 177, 196, 196, 232, 232, 238, 238, 249, 249, 447, 447, 465, 465, 488, 488, 498, 498, 507, 507, 548, 548, 571, 571, 586, 586, 665, 665, 684, 684, 770, 770, 815, 815]}, "(0, ζ, 0)": {"ζ = 0": [0, 0, 0, 105, 112, 118, 128, 140, 143, 151, 153, 155, 177, 177, 179, 189, 191, 206, 232, 235, 239, 251, 258, 260, 417, 429, 443, 458, 487, 489, 495, 517, 521, 526, 542, 557, 560, 578, 596, 614, 642, 665, 674, 688, 697, 794, 816, 825], "ζ = 1/4*": [43, 43, 86, 101, 115, 122, 124, 135, 139, 142, 148, 150, 169, 171, 178, 188, 199, 208, 231, 236, 242, 244, 257, 261, 418, 429, 440, 454, 479, 492, 504, 508, 520, 526, 547, 557, 564, 573, 591, 607, 644, 663, 679, 691, 697, 785, 821, 825], "ζ = 1/2": [68, 73, 90, 101, 101, 117, 136, 137, 138, 139, 144, 160, 167, 177, 179, 183, 186, 197, 228, 235, 240, 252, 253, 264, 419, 432, 438, 449, 467, 495, 506, 514, 520, 526, 558, 558, 560, 565, 583, 604, 647, 661, 683, 693, 698, 778, 824, 825]}, "(0, 0, ζ)": {"ζ = 0": [0, 0, 0, 105, 112, 118, 128, 140, 143, 151, 153, 155, 177, 179, 180, 189, 190, 201, 235, 235, 236, 253, 258, 260, 417, 429, 458, 467, 476, 489, 516, 517, 521, 536, 542, 556, 559, 560, 582, 597, 642, 665, 678, 690, 739, 795, 816, 821], "ζ = 1/4*": [46, 46, 91, 104, 107, 113, 120, 129, 138, 149, 149, 155, 159, 165, 172, 179, 186, 211, 240, 245, 248, 250, 259, 263, 417, 425, 453, 464, 470, 472, 515, 524, 525, 527, 541, 550, 553, 556, 589, 603, 644, 661, 684, 697, 739, 774, 825, 827], "ζ = 1/2": [83, 83, 84, 84, 111, 111, 129, 129, 139, 139, 139, 139, 172, 172, 172, 172, 182, 182, 242, 242, 258, 258, 263, 263, 418, 418, 454, 454, 463, 463, 516, 516, 532, 532, 535, 535, 556, 556, 603, 603, 652, 652, 695, 695, 750, 750, 831, 831]}}, "density_of_states": {"bin_width_cm-1": 50, "percent_of_modes": [0, 4, 18, 13, 9, 5, 0, 0, 5, 8, 10, 10, 1, 7, 3, 2, 4]}, "mean_frequency_cm-1": 376, "mean_frequency_by_element_cm-1": {"Zn": 178, "Ga": 228, "Ta": 183, "N": 559}, "debye_temperature_of_the_mean_frequency_K": 720, "widest_gap_cm-1": 143, "branch_groups": [{"branches": 24, "range_cm-1": [0, 274], "kinetic_energy_percent": {"Zn": 48, "Ta": 23, "Ga": 23}}, {"branches": 16, "range_cm-1": [417, 614], "kinetic_energy_percent": {"N": 93}}, {"branches": 6, "range_cm-1": [642, 795], "kinetic_energy_percent": {"N": 93}}, {"branches": 2, "range_cm-1": [815, 832], "kinetic_energy_percent": {"N": 99}}], "zero_point_energy_meV_per_atom": 69.8, "vibrational_free_energy_meV_per_atom": {"50 K": 70, "100 K": 68, "200 K": 59, "298 K": 42, "600 K": -44, "1000 K": -214}, "vibrational_entropy_J_per_K_mol_atoms": {"50 K": 1.3, "100 K": 5.2, "200 K": 13.0, "298 K": 19.6, "600 K": 34.3, "1000 K": 46.4}, "isochoric_heat_capacity_J_per_K_mol_atoms": {"50 K": 3.2, "100 K": 8.3, "200 K": 14.6, "298 K": 18.5, "600 K": 22.9, "1000 K": 24.1}, "isochoric_specific_heat_at_298_K_J_per_g_K": 0.339, "mean_on_site_force_constant_N_per_m": {"Zn": 146, "Ga": 268, "Ta": 610, "N": 278}, "rms_displacement_along_one_axis_at_298_K_Å": {"Zn": 0.076, "Ga": 0.065, "Ta": 0.057, "N": 0.071}, "rms_displacement_along_one_axis_at_0_K_Å": {"Zn": 0.041, "Ga": 0.036, "Ta": 0.027, "N": 0.051}, "rms_displacement_by_axis_at_298_K_Å": {"Zn": {"a": 0.077, "b": 0.073, "c": 0.077}, "Ga": {"a": 0.062, "b": 0.066, "c": 0.068}, "Ta": {"a": 0.053, "b": 0.056, "c": 0.061}, "N": {"a": 0.07, "b": 0.07, "c": 0.072}}}, "structure": {"cell": {"a": 6.546, "b": 5.661, "c": 5.277}, "sites": [["Zn", "4b", 0.2498, 0.1685, 0], ["Ga", "2a", 0, 0.6732, -0.0002], ["Ta", "2a", 0, 0.3335, 0.5006], ["N", "2a", 0, 0.3498, 0.134], ["N", "2a", 0, 0.6536, 0.6306], ["N", "4b", 0.2503, 0.1735, 0.6117]], "relaxed_in": "r²SCAN", "starting_structure": "a calculated one from the Alexandria database"}, "ground_state": {"method": "r²SCAN", "program": "dft", "energy_above_hull_meV_per_atom": 2, "magnetic_order": "none"}, "notes_on_the_results": {"notes": ["The zone's boundary is listed only where a wave doubles the cell. The softest mode there has 46% of its kinetic energy on Ta, 24% on Zn, 18% on Ga and 11% on N, and moves the atoms mostly along a."]}, "run_times": {"this_property": ["r²SCAN single point, 29 runs (16 atoms, 96 k-points): 21 to 36 s each on 4 vCPUs (AMD EPYC), summing to 14 min.", "r²SCAN single point, 90 runs (32 atoms, 48 k-points): 13 to 23 s each on 16 vCPUs (AMD EPYC), summing to 27 min.", "r²SCAN DFPT permittivity and Born charges with their ground state (16 atoms, 48 k-points, further k-points of its own for the field's response): 17 s on 16 vCPUs (AMD EPYC).", "phonopy, phonon spectrum and thermal properties from given force constants (16 atoms): 8 s on 4 vCPUs (Intel Xeon).", "phonopy, phonon density of states from given force constants (16 atoms): 3 s on 4 vCPUs (Intel Xeon).", "phonopy, phonon dispersion from given force constants (16 atoms): 2 s on 4 vCPUs (Intel Xeon).", "Together these used 8.1 vCPU-hours."]}}